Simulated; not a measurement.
{"formula": "La2FeRu3", "space_group": "R-3m", "property": "magnetocrystalline anisotropy and orbital moments", "method": {"name": "r²SCAN with spin–orbit coupling, in the projected form, by second variation, summed by tetrahedra", "program": "dft", "known_error": "On 20 ferromagnetic metals in our tests, given their measured structures and orders, it had the measured easy direction for 16 and the anisotropy constant within a factor of two for 10, but another order can reverse its sign. r²SCAN has no unique form for spins that can tilt. On 60 random magnets with small cells, in the DFT code but with smearing, older PAW data and coarser k-meshes, the spin–orbit part in its multicollinear form, which we trust less, differed from the projected form's by a median of 21%, and had the other sign for 6. In the projected form, second variation came within 10% of self-consistent runs for 56 of the 58 of those that had both."}, "notes": ["The anisotropy field is 2K/M, the magnetic hardness is √(K/μ₀M²), and the bound on the energy product is for a coercivity as large as that field.", "The anisotropy is for 0 K, and includes the dipolar energy. We haven't tested the orbital moments against measurements.", "The remaining notes are on the crystal's structure and ground state.", "r²SCAN puts the magnetic metals Cr, Fe and Co too low in energy beside many of their compounds, so one that has been made can seem unstable, most of all where that element is among its competing phases.", "r²SCAN can give a metal moments that are too large, or that the real one lacks, and can choose the wrong order."], "values": {"anisotropy_constant_MJ_per_m3": 1.13, "anisotropy_energy_meV_per_magnetic_atom": 0.79, "easy_axis": "c", "direction_is_clear_of_the_k_point_error": true, "anisotropy_field_T": 7.0, "magnetic_hardness_parameter": 2.95, "bound_on_the_energy_product_kJ_per_m3": 32, "spin_magnetisation_T": 0.4, "orbital_moments_μB": {"spins along c": {"La": -0.007, "Fe": 0.06, "Ru": 0.046}, "spins along a": {"La": -0.003, "Fe": 0.074, "Ru": 0.038}}}, "structure": {"cell": {"a": 5.58, "c": 12.442}, "sites": [["La", "6c", 0, 0, 0.3727], ["Fe", "3a", 0, 0, 0], ["Ru", "9d", 0.5, 0, 0.5]], "relaxed_in": "r²SCAN", "starting_structure": "a guess, made by putting other elements into another crystal's structure, and relaxing or resizing it with learned potentials"}, "ground_state": {"method": "r²SCAN", "program": "dft", "energy_above_hull_meV_per_atom": 63, "magnetic_order": "ferromagnetic"}, "notes_on_the_results": {"notes": ["Spin–orbit coupling is added to the collinear state by second variation. In r²SCAN the spin moments within atomic spheres are La −0.11, Fe 2.89, Ru 0.50 μB. The magnetic atoms are taken to be those of Fe.", "The easy axis is c. Spins at right angles to it, along a, cost 0.79 meV per magnetic atom more, so K = 1.13 MJ/m³, to within about 0.33 from the k-points and how they are summed.", "In meV per magnetic atom, the energy along a less that along c is made of +0.293 from spin–orbit coupling in second variation with smearing, +0.466 from removing the smearing and +0.027 from the dipolar fields between the atoms (without a sample's shape). Half the change in each element's spin–orbit energy is La +0.047, Fe −0.312, Ru +0.491. That splits what two elements cause together equally between them, and would add up to the first part if second order were exact. The shares leave out what removing the smearing adds, so they are at best a rough guide to which element causes the anisotropy.", "Orbital moments are means over a site's atoms, projected on orthogonalised (Löwdin) atomic orbitals, in second variation, and positive where parallel to the atom's spin.", "The dipolar part is summed over the spin density of the run without spin–orbit coupling. It leaves out each atom's field on itself, taking an atom to be all the points that lie nearest to it.", "In its projected form, r²SCAN sees the spin density only along the direction that is being tested, so a tilt of the spins away from that direction has no exchange field.", "The finest k-mesh has 9,261 points. The directions' energies are summed on it by tetrahedra, which have no smearing but converge more slowly with the k-mesh. The density, the spin and orbital moments and the elements' shares have a Gaussian smearing of 0.1 eV. The PAW data and the cutoff, of 561 eV, are the defaults of the DFT code."]}, "run_times": {"this_property": ["r²SCAN single point (6 atoms, 7×7×7 k-mesh, spin-polarised): 61 s on 4 vCPUs (Intel Xeon).", "NumPy and SciPy, dipolar sum over the spin density: 8 s on 4 vCPUs (Intel Xeon).", "r²SCAN single point with force-theorem magnetic anisotropy, continued from the converged state, 2 runs (6 atoms, 7×7×7 k-mesh, spin-polarised): 7.0 min (14×14×14 k-mesh for the non-self-consistent bands) and 13 min (21×21×21 k-mesh for the non-self-consistent bands) on 4 vCPUs (Intel Xeon).", "Together these used 83 vCPU-minutes."]}}